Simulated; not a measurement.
{"formula": "Rh2CuGa", "space_group": "Fm-3m", "property": "Bader charges", "method": {"name": "r²SCAN, with Bader's analysis of the density", "program": "our DFT code", "known_error": "In our tests on over 100 crystals, our DFT code's and VASP's mean charges of an element differed by 0.01 e in the median, and by about 0.3 e at most, in perchlorates, where our DFT code's match a calculation with all the electrons."}, "notes": ["A Bader charge is not an oxidation state: in a salt it's usually smaller, and in an alloy it also counts how the atoms share the space.", "Our own script averages the atoms' charges, and gives any maximum of the density on a bond between two like atoms of a non-metal or metalloid to those atoms.", "Electrons between the atoms, as in an electride, count as an atom's unless the density has a maximum there."], "structure": {"cell": {"a": 5.936}, "sites": [["Rh", "8c", 0.25, 0.25, 0.25], ["Cu", "4a", 0, 0, 0], ["Ga", "4b", 0.5, 0.5, 0.5]], "relaxed_in": "r²SCAN", "starting_structure": "a calculated one from the Materials Project"}, "values": {"mean_charges_e": {"Rh": -0.44, "Cu": 0.24, "Ga": 0.64}, "mean_basin_volumes_Å3": {"Rh": 15.6, "Cu": 10.3, "Ga": 10.7}}, "ground_state": {"method": "r²SCAN", "program": "our DFT code", "energy_above_hull_meV_per_atom": 18, "magnetic_order": "none"}, "run_times": {"this_property": ["Our DFT code, r²SCAN single point with Bader charges (4 atoms, 16×16×16 k-mesh): 11 s on 4 vCPUs (AMD EPYC)."]}}